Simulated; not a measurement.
{"formula": "HfMnRuPt", "space_group": "F-43m", "property": "relaxed structure and formation energy", "method": {"name": "r²SCAN", "program": "dft", "known_error": "On magnetic metals in our tests, it missed measured formation enthalpies by 0.08 eV per atom and volumes by 2% on average. Its competing phases and elements may have used any of our builds. Put on one zero, their energies agreed within 0.13 meV per atom in nine of ten, but about one magnetic run in fifty ended in another state."}, "notes": ["A learned potential took the relaxation's first steps, and DFT finished it. No distortion of lower symmetry was looked for, except any that an order of spins or orbitals brings, so the crystal may be unstable against one.", "The values with spin–orbit coupling rest on a further run, with no atom moved and the spins started along c. All the others leave it out.", "The hull is built from a list of measured and predicted phases of these elements, in the same method. Most of those were relaxed by a learned potential and then loosely by DFT, which in a few left the potential's cell as it was.", "In our tests the cohesive energies of 22 transition metals missed by 0.4 eV per atom on average, and a compound carries its elements' errors in proportion.", "The states at the Fermi level are averaged over about 0.1 eV.", "Our list of phases has no other structure of this formula, so none was compared.", "r²SCAN can give a metal moments that are too large, or that the real one lacks, and can choose the wrong order."], "structure": {"cell": {"a": 6.347}, "sites": [["Hf", "4a", 0, 0, 0], ["Mn", "4b", 0.5, 0.5, 0.5], ["Ru", "4c", 0.25, 0.25, 0.25], ["Pt", "4d", 0.75, 0.75, 0.75]], "relaxed_in": "r²SCAN", "before_relaxation": {"source": "a calculated one from the Alexandria database", "space_group": "F-43m", "cell": {"a": 6.368}, "sites": [["Hf", "4a", 0, 0, 0], ["Mn", "4b", 0.5, 0.5, 0.5], ["Ru", "4c", 0.25, 0.25, 0.25], ["Pt", "4d", 0.75, 0.75, 0.75]]}}, "values": {"formation_energy_eV_per_atom": -0.729, "energy_above_hull_meV_per_atom": 83, "cohesive_energy_eV_per_atom": 6.12, "band_gap_eV": 0.0, "states_at_fermi_level_per_eV_per_atom": 0.23, "unenhanced_sommerfeld_coefficient_mJ_per_K2_per_mol_of_atoms": 0.53, "density_g_per_cm3": 13.76, "volume_Å3_per_atom": 15.98, "magnetic_order": "ferromagnetic", "kind_of_order_is_decided_in_this_method": true, "net_moment_μB_per_formula_unit": 4.92, "formation_energy_with_spin_orbit_eV_per_atom": -0.729, "band_gap_with_spin_orbit_eV": 0.0, "states_at_fermi_level_with_spin_orbit_per_eV_per_atom": 0.2, "dimensions_of_bonding": 3, "is_polar": false, "nearest_neighbours_Å": {"Hf–Pt": 2.75, "Hf–Ru": 2.75, "Mn–Ru": 2.75}, "neighbours": {"Hf": "4 Ru at 2.75 Å, 4 Pt at 2.75 Å and 6 Mn at 3.17 Å", "Mn": "4 Ru at 2.75 Å, 4 Pt at 2.75 Å and 6 Hf at 3.17 Å", "Ru": "4 Hf at 2.75 Å, 4 Mn at 2.75 Å and 6 Pt at 3.17 Å", "Pt": "4 Hf at 2.75 Å, 4 Mn at 2.75 Å and 6 Ru at 3.17 Å"}, "lowest_mixture_of_other_formulas": [{"formula": "HfRu", "space_group": "Pm-3m", "share_of_atoms": 0.5, "formation_energy_eV_per_atom": -0.864, "structure_is_from": "the Materials Project"}, {"formula": "MnPt", "space_group": "P4/mmm", "share_of_atoms": 0.5, "formation_energy_eV_per_atom": -0.76, "structure_is_from": "the Materials Project"}], "energy_above_that_mixture_meV_per_atom": 83}, "notes_on_the_results": {"notes": ["The formation energy is relative to hcp Hf, antiferromagnetic δ-Mn (lower in r²SCAN than its usual form), hcp Ru and fcc Pt.", "Its electrons could fill whole bands, but these overlap the next by at least 1.65 eV."]}, "run_times": {"relaxation_and_ground_state": ["The learned potential PET-OMat, first guess at the structure, which DFT may not use (4 atoms): 8 s on 4 vCPUs (AMD EPYC).", "r²SCAN single point, 8 runs (spin-polarised): from 8 s (4 atoms, 5×5×5 k-mesh) to 82 s (16 atoms, 128 k-points, light settings) on 4 vCPUs (Intel Xeon), summing to 4.9 min.", "r²SCAN relaxation (4 atoms, 9×9×9 k-mesh, spin-polarised, 5 steps): 20 s on 4 vCPUs (Intel Xeon).", "r²SCAN relaxation, 2 runs (spin-polarised, 4 steps): 16 s (4 atoms, 15×15×15 k-mesh) and 38 s (8 atoms, 720 k-points) on 16 vCPUs.", "r²SCAN single point with band energies (4 atoms, 15×15×15 k-mesh, bands at 132 k-points, spin-polarised): 46 s on 4 vCPUs (Intel Xeon).", "r²SCAN single point with density of states (4 atoms, 13×13×13 k-mesh, spin-polarised): 24 s on 4 vCPUs (Intel Xeon).", "r²SCAN+SOC single point with density of states (4 atoms, 13×13×13 k-mesh): 55 s on 16 vCPUs (Intel Xeon).", "Together these used 55 vCPU-minutes."]}}